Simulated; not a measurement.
{"material": "amorphous Ge₃₀Se₄₈Te₂₂", "nominal_atomic_percent": {"Ge": 30.0, "Se": 48.0, "Te": 22.0}, "how_its_cells_were_made": "A learned potential (a NEP) cooled 6 melts of about 100 atoms (starting temperature 1200 K) at 0.7 K/ps, under 0.3 GPa, and another, PET-MAD, annealed them. VASP, in r²SCAN+rVV10 without spin, then relaxed each glass's atoms and volume at 0 K. The melts were cooled under a load, which was chosen to bring six trial glasses near their measured densities. So fast a quench leaves more disorder than a real glass has, and the composition may really crystallise or unmix.", "cell": "Number 5 of 6. One cell's values scatter about the glass's.", "atoms_in_the_cell": {"Ge": 30, "Se": 48, "Te": 22}, "structure": {"method": "A learned potential's quench, last relaxed in r²SCAN+rVV10 by our DFT code.", "cubic_cell_side_angstrom": 14.584, "positions_angstrom": {"Ge": [[9.65, 12.16, 14.14], [3.97, 0.63, 6.18], [0.82, 10.19, 3.16], [7.97, 3.01, 2.06], [12.95, 2.01, 11.32], [1.37, 5.47, 14.36], [3.18, 13.78, 3.16], [5.26, 5.58, 7.42], [7.87, 10.43, 1.43], [10.38, 5.26, 2.59], [9.15, 2.45, 10.89], [12.84, 7.44, 13.64], [1.31, 9.19, 12.46], [12.46, 8.41, 6.68], [11.44, 1.66, 2.74], [2.84, 6.59, 9.51], [6.55, 9.46, 4.61], [6.73, 6.58, 2.43], [10.81, 14.09, 5.66], [9.81, 10.6, 5.84], [5.12, 6.59, 13.62], [2.46, 9.11, 0.06], [2.22, 11.65, 5.69], [13.01, 11.09, 13.63], [7.25, 9.0, 8.09], [6.76, 4.52, 10.83], [13.6, 5.82, 2.47], [12.1, 14.53, 14.09], [14.4, 5.48, 6.82], [11.13, 0.72, 8.44]], "Se": [[5.31, 5.29, 1.07], [0.65, 12.56, 4.22], [13.04, 2.06, 8.94], [0.81, 3.77, 5.51], [7.41, 6.65, 7.54], [7.07, 6.45, 12.18], [4.33, 12.93, 5.39], [0.01, 7.26, 12.02], [8.97, 12.69, 5.09], [11.04, 3.16, 12.17], [5.84, 10.31, 6.68], [13.12, 14.32, 11.95], [0.1, 11.19, 11.95], [10.07, 1.59, 6.49], [13.09, 12.75, 0.73], [2.22, 11.09, 1.28], [3.4, 5.4, 12.68], [8.61, 4.2, 9.35], [9.13, 1.11, 2.93], [1.61, 11.57, 7.97], [12.72, 1.87, 0.74], [9.42, 10.02, 8.1], [4.68, 4.48, 9.55], [2.75, 1.36, 4.3], [11.86, 13.19, 7.61], [1.76, 7.31, 1.42], [8.86, 8.92, 4.43], [13.3, 9.26, 0.51], [12.45, 14.48, 3.96], [10.05, 11.35, 1.74], [6.15, 1.62, 6.31], [13.02, 5.3, 0.06], [3.5, 7.12, 7.2], [11.5, 7.28, 2.61], [9.5, 0.26, 10.09], [2.75, 9.62, 4.73], [14.44, 7.54, 5.64], [9.73, 14.51, 14.0], [11.99, 3.82, 3.69], [7.41, 11.42, 13.87], [11.0, 11.29, 12.4], [5.27, 7.54, 4.0], [12.13, 10.4, 5.37], [4.84, 8.88, 14.2], [7.09, 2.53, 12.13], [12.11, 4.87, 7.39], [6.1, 11.06, 2.89], [5.73, 2.29, 1.61]], "Te": [[2.45, 1.53, 12.27], [0.36, 3.23, 12.62], [10.54, 7.58, 12.46], [1.86, 3.62, 1.75], [8.25, 7.92, 0.84], [0.68, 5.1, 9.24], [2.07, 14.17, 14.25], [13.0, 8.72, 9.21], [11.49, 6.58, 10.11], [5.88, 14.36, 2.03], [8.14, 4.91, 4.02], [6.08, 12.1, 10.1], [9.4, 4.38, 0.35], [3.1, 9.17, 10.57], [2.28, 5.18, 3.96], [6.85, 9.51, 10.61], [10.65, 6.59, 6.23], [3.62, 12.04, 11.35], [3.04, 0.78, 8.58], [5.02, 3.8, 5.44], [4.68, 13.35, 14.1], [0.73, 13.97, 8.1]]}}, "density": {"method": "The volume that VASP's r²SCAN+rVV10 gave after the learned potential's quench.", "known_error": "It was about 4% under the measured density in 32 chalcogenide glasses and films.", "g_per_cm3": 4.7}, "thermal_conductivity": {"method": "Calculated by the harmonic theory of Allen and Feldman, in r²SCAN+rVV10 without spin, by our plane-wave PAW DFT code. That relaxed the cell's atoms again at its volume, to 0.003 eV/Å, and found its force constants by perturbation theory, at 300 eV and Γ. They were interpolated to 4×4×4 wavevectors, with the long-ranged forces of the Born charges. A mode's diffusivity sums its couplings to the others by the heat flux, and we gave that sum's delta function a Gaussian's standard deviation of 0.36 meV, which is four spacings of the lower half of the modes. The modes have Bose–Einstein statistics, and the structure is frozen at every temperature. Anharmonicity, the long free paths of sound waves, any electrons' heat and a film's interfaces are left out.", "known_error": "It usually reads low, and it failed its check on changes. For about 35 chalcogenide glasses and films at room temperature, it gave a median of about 0.75 of the measured value, and 0.6 to 1.15 for eight in ten. Most bulk selenides read about 0.7, as did Ge₂Sb₂Te₅, the best-measured film, while one laboratory's films and two Te-rich glasses mostly read high. It followed the changes among bulk Ge–Ga–Se glasses, but among like tellurides it did worse than assuming none. Other temperatures are unchecked, and many such glasses soften or crystallise below 600 K.", "at_300_k_w_per_m_k": 0.15, "along_x_y_and_z_at_300_k_w_per_m_k": [0.139, 0.163, 0.149], "by_temperature_w_per_m_k": {"100 K": 0.136, "150 K": 0.144, "200 K": 0.148, "250 K": 0.149, "300 K": 0.15, "400 K": 0.151, "500 K": 0.152, "600 K": 0.152}}, "dielectric_response": {"method": "Perturbation theory in r²SCAN+rVV10 by our DFT code, on one shifted k-point, with the ions' part from the harmonic modes at Γ. One soft mode can dominate that part in a cell.", "known_error": "These weren't checked against measurements, and defect levels in a quenched cell's gap can inflate them. In 99 chalcogenide cells the electronic constant was a median 6% above that of a method in VASP, and the static one 9%. In this cell, the program warned that the k-points may be too few for this response.", "electronic_dielectric_constant": 9.52, "static_dielectric_constant": 17.4, "mean_born_charges_e": {"Ge": 2.46, "Se": -1.47, "Te": -0.14}}, "run_times": ["r²SCAN+rVV10 relaxation, perturbation theory with a field and Allen–Feldman sums in our DFT code (100 atoms): 1,080 s on 16 vCPUs (AMD EPYC)."]}